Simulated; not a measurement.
{"material": "Rh(111) on KCl(110) (rock salt structure)", "family": "metal films on oxides and halides", "design": {"metal": "Rh(111)", "substrate": "KCl(110)"}, "interface": "Rh(111) on KCl(110) (rock salt structure)", "metal_structure": "fcc", "model": "A clean film on a clean face, at 0 K. It is strained to a common cell with at least six of its atoms to a layer, and never to a smaller one or a multiple of that, even where the two lattices match, so it usually meets the face at many different sites. The work of adhesion is the work to part them, or twice the metal's surface energy if that is less. The contact angle follows from it by the Young–Dupré equation.", "method": "r²SCAN+rVV10 with PAW at 450 eV, in the DFT code. The learned potential PET-MAD searched for the face's reconstruction and the film's placing, and DFT relaxed the lowest that it found, with the ceramic's lower half held and the film's outer layers rigid. There is no dipole correction. Each material's crystal and surface energy, and an insulator's band edges, were calculated once beforehand, and aren't among this design's timed runs.", "check_against_measurements": {"summary": "The work of adhesion was compared with published wetting, mostly read at second hand (Harding 1970, Ogino 1973, Li 1992, Gladkikh 2015, and others). Nearly all is of liquid drops, whose works were divided by 0.78, the median ratio of the liquids' measured tensions to the calculated surface energies. On 46 pairs, changes were 0.73 J/m² off, against 0.84 for predicting none, but changes of substrate alone were no better than predicting none, and Fe, Co and Ni on silica came out about 1 J/m² too low. So the least change is supported only for a change of metal. A single contact angle, fitted to all pairs, does better, at 0.60. Pairs that reacted in the laboratory were left out, though some are allowed here, such as Ti on MgO. The angle was not scored, and the height and the barrier are unchecked. Three pairs that were found later, on Y₂O₃ and BaTiO₃, were missed by 0.4 to 0.6 J/m², and leave those figures nearly as they are. Only 16 of the listed crystals were compared, so the rest are unchecked, as are films of Sb, Bi and compounds.", "properties": {"work of adhesion": {"bar": "missed, with an error in a change of 0.73 J/m² where at most 0.45 was allowed, and 73% of signs right where 80% were needed", "least_change_taken_as_resolved": "0.8 J/m²"}}, "failed": {"a work of adhesion's change between two substrates": "an error in a change of 0.68 J/m², against a bar of 0.45 and 0.60 for predicting no change"}}, "known_limit": "The work to part is the strained film's, while the metal's surface energy is the unstrained one. The contact angle, the cap on the work of adhesion and any interface energy therefore mix the two, and may be biased where the strain changes the film's area by over 5%, as it does in this cell. The size of that bias wasn't calculated.", "work_of_adhesion_J_per_m2": 0.58, "work_to_part_J_per_m2": 0.58, "work_to_part_before_sides_relax_J_per_m2": 0.66, "work_to_part_by_PET_MAD_J_per_m2": 0.24, "given_back_as_sides_relax_J_per_m2": {"film": 0.05, "ceramic": 0.03}, "contact_angle_degrees": 142, "metal_surface_energy_J_per_m2": 2.67, "ceramic_surface_energy_mean_of_both_faces_J_per_m2": 0.36, "first_layer_above_highest_ceramic_atom_angstrom": 2.64, "first_layer_to_nearest_ceramic_atom": {"Rh–K": {"least_angstrom": 3.06, "mean_angstrom": 3.78, "film_atoms": 14, "film_atoms_near_the_least": 4, "near_means_within_angstrom": 0.35}, "Rh–Cl": {"least_angstrom": 2.51, "mean_angstrom": 3.53, "film_atoms": 14, "film_atoms_near_the_least": 3, "near_means_within_angstrom": 0.35}}, "in_the_top_angstrom_of_a_cell_of_the_bare_face": "1 Cl and 1 K", "area_angstrom2": 82.5, "film_principal_strains": [-0.0024, -0.0497], "angle_as_laid_between_film_shortest_in_plane_bond_and_face_shortest_repeat_degrees": 31.2, "k_mesh": [6, 2, 1], "electron_barrier_with_HSE06_edges_eV": 2.78, "ceramic_HSE06_gap_on_its_mesh_eV": 6.6, "barrier_range_over_the_middle_atoms_eV": 0.71, "barrier_definition": "The bulk's HSE06 conduction edge, lined up on the electrostatic potential at the slab's middle atoms, less the slab's r²SCAN+rVV10 Fermi level. The range is the span of those atoms' line-ups. That span is between single sites of a thin, relaxed slab, and isn't the mean's error. In 173 test designs the innermost atoms alone moved the mean by at most about 0.25 eV.", "bulk_HSE06_and_r2SCAN_edges_seconds_on_16_CPUs": 6, "structure_relaxed_by_PET_MAD": {"cell_angstrom": [[4.409, 0.0, 0.0], [0.0, 18.705, 0.0], [0.0, 0.0, 27.15]], "elements": ["K", "K", "K", "Cl", "Cl", "Cl", "K", "K", "K", "Cl", "Cl", "Cl", "K", "K", "K", "Cl", "Cl", "Cl", "K", "K", "K", "Cl", "Cl", "Cl", "Rh", "Rh", "Rh", "Rh", "Rh", "Rh", "Rh", "Rh", "Rh", "Rh", "Rh", "Rh", "Rh", "Rh", "Rh", "Rh", "Rh", "Rh", "Rh", "Rh", "Rh", "Rh", "Rh", "Rh", "Rh", "Rh", "Rh", "Rh", "Rh", "Rh", "Rh", "Rh", "Rh", "Rh", "Rh", "Rh", "Rh", "Rh", "Rh", "Rh", "Rh", "Rh", "Rh", "Rh", "Rh", "Rh", "Rh", "Rh", "Rh", "Rh", "Rh", "Rh", "Rh", "Rh", "Rh", "Rh"], "positions_angstrom": [[2.203, 3.114, 5.544], [2.203, 9.35, 5.544], [2.203, 15.585, 5.544], [2.207, 18.702, 5.5], [2.207, 6.231, 5.5], [2.207, 12.466, 5.5], [0.0, 0.0, 7.645], [0.0, 6.235, 7.645], [0.0, 12.47, 7.645], [0.0, 3.118, 7.645], [0.0, 9.353, 7.645], [0.0, 15.588, 7.645], [2.212, 3.086, 9.93], [2.214, 9.356, 9.983], [2.211, 15.571, 9.936], [2.206, -0.072, 9.887], [2.204, 6.269, 9.912], [2.204, 12.467, 9.886], [0.005, -0.03, 12.046], [0.002, 6.125, 12.057], [0.002, 12.486, 12.026], [4.425, 3.032, 12.077], [4.43, 9.468, 12.35], [4.42, 15.529, 12.272], [6.623, 8.672, 15.104], [4.42, 7.345, 15.119], [6.616, 11.344, 15.091], [4.416, 10.014, 14.774], [6.619, 14.02, 15.095], [4.425, 12.689, 15.1], [6.622, 16.674, 15.092], [4.418, 15.346, 14.693], [6.62, 19.343, 15.084], [4.423, 17.992, 15.119], [6.626, 22.032, 15.081], [4.417, 20.682, 15.037], [6.621, 24.706, 15.082], [4.418, 23.37, 15.107], [3.718, 8.677, 17.271], [5.924, 7.333, 17.282], [3.725, 11.313, 17.23], [5.918, 10.001, 17.255], [3.723, 14.025, 17.25], [5.927, 12.671, 17.281], [3.72, 16.66, 17.259], [5.916, 15.342, 17.253], [3.721, 19.36, 17.259], [5.926, 18.01, 17.281], [3.715, 22.02, 17.276], [5.921, 20.688, 17.264], [3.719, 24.696, 17.272], [5.923, 23.358, 17.274], [5.216, 8.663, 19.463], [3.012, 7.327, 19.463], [5.216, 11.336, 19.463], [3.012, 10.0, 19.463], [5.216, 14.008, 19.463], [3.012, 12.672, 19.463], [5.216, 16.68, 19.463], [3.012, 15.344, 19.463], [5.216, 19.352, 19.463], [3.012, 18.016, 19.463], [5.216, 22.024, 19.463], [3.012, 20.688, 19.463], [5.216, 24.697, 19.463], [3.012, 23.36, 19.463], [6.686, 8.663, 21.65], [4.482, 7.327, 21.65], [6.686, 11.336, 21.65], [4.482, 10.0, 21.65], [6.686, 14.008, 21.65], [4.482, 12.672, 21.65], [6.686, 16.68, 21.65], [4.482, 15.344, 21.65], [6.686, 19.352, 21.65], [4.482, 18.016, 21.65], [6.686, 22.024, 21.65], [4.482, 20.688, 21.65], [6.686, 24.697, 21.65], [4.482, 23.361, 21.65]]}, "structure_relaxed_by_DFT": {"cell_angstrom": [[4.409, 0.0, 0.0], [0.0, 18.705, 0.0], [0.0, 0.0, 27.15]], "elements": ["K", "K", "K", "Cl", "Cl", "Cl", "K", "K", "K", "Cl", "Cl", "Cl", "K", "K", "K", "Cl", "Cl", "Cl", "K", "K", "K", "Cl", "Cl", "Cl", "Rh", "Rh", "Rh", "Rh", "Rh", "Rh", "Rh", "Rh", "Rh", "Rh", "Rh", "Rh", "Rh", "Rh", "Rh", "Rh", "Rh", "Rh", "Rh", "Rh", "Rh", "Rh", "Rh", "Rh", "Rh", "Rh", "Rh", "Rh", "Rh", "Rh", "Rh", "Rh", "Rh", "Rh", "Rh", "Rh", "Rh", "Rh", "Rh", "Rh", "Rh", "Rh", "Rh", "Rh", "Rh", "Rh", "Rh", "Rh", "Rh", "Rh", "Rh", "Rh", "Rh", "Rh", "Rh", "Rh"], "positions_angstrom": [[2.203, 3.114, 5.544], [2.203, 9.35, 5.544], [2.203, 15.585, 5.544], [2.207, 18.702, 5.5], [2.207, 6.231, 5.5], [2.207, 12.466, 5.5], [0.0, 0.0, 7.645], [0.0, 6.235, 7.645], [0.0, 12.47, 7.645], [0.0, 3.118, 7.645], [0.0, 9.353, 7.645], [0.0, 15.588, 7.645], [2.196, 3.092, 9.998], [2.193, 9.368, 10.005], [2.192, 15.578, 9.974], [2.199, -0.035, 9.874], [2.2, 6.246, 9.908], [2.197, 12.476, 9.874], [-0.006, -0.042, 11.972], [-0.007, 6.196, 12.009], [-0.012, 12.499, 11.97], [4.394, 3.002, 12.259], [4.392, 9.471, 12.328], [4.386, 15.543, 12.284], [6.631, 8.648, 15.004], [4.429, 7.323, 15.028], [6.629, 11.349, 14.995], [4.428, 9.99, 14.825], [6.631, 14.004, 14.998], [4.433, 12.682, 15.027], [6.63, 16.696, 15.0], [4.428, 15.355, 14.786], [6.63, 19.353, 14.992], [4.432, 18.018, 15.027], [6.629, 22.036, 15.0], [4.426, 20.704, 14.898], [6.631, 24.698, 14.988], [4.427, 23.366, 15.003], [3.72, 8.673, 17.182], [5.93, 7.333, 17.199], [3.726, 11.32, 17.154], [5.921, 10.003, 17.158], [3.724, 14.022, 17.166], [5.934, 12.673, 17.199], [3.723, 16.671, 17.174], [5.921, 15.345, 17.156], [3.726, 19.367, 17.166], [5.932, 18.017, 17.199], [3.721, 22.023, 17.193], [5.925, 20.689, 17.172], [3.723, 24.696, 17.191], [5.929, 23.362, 17.192], [5.222, 8.665, 19.373], [3.018, 7.329, 19.373], [5.222, 11.337, 19.373], [3.018, 10.001, 19.373], [5.222, 14.01, 19.373], [3.018, 12.674, 19.373], [5.222, 16.682, 19.373], [3.018, 15.346, 19.373], [5.222, 19.354, 19.373], [3.018, 18.018, 19.373], [5.222, 22.026, 19.373], [3.018, 20.69, 19.373], [5.222, 24.698, 19.373], [3.018, 23.362, 19.373], [6.692, 8.665, 21.561], [4.488, 7.329, 21.561], [6.692, 11.337, 21.561], [4.488, 10.001, 21.561], [6.692, 14.01, 21.561], [4.488, 12.674, 21.561], [6.692, 16.682, 21.561], [4.488, 15.346, 21.561], [6.692, 19.354, 21.561], [4.488, 18.018, 21.561], [6.692, 22.026, 21.561], [4.488, 20.69, 21.561], [6.692, 24.698, 21.561], [4.488, 23.362, 21.561]]}, "notes_on_the_results": {"warnings": ["The ceramic's top, from which the height is taken, is at its highest Cl, and 0.27 Å above the bare face's. Of the atoms in its outer 1 Å, 3 of 3 Cl have risen by 0.20 to 0.27 Å. The rest have kept their heights within 0.1 Å."]}, "run_times": ["search of a film's placings with PET-MAD (80 atoms): 58 s on 16 vCPUs (AMD EPYC).", "r²SCAN+rVV10 relaxation of a slab, 5 runs (24 to 80 atoms): 18 to 408 s each on 16 vCPUs (AMD EPYC).", "r²SCAN+rVV10 levels of a slab (80 atoms): 89 s on 16 vCPUs (AMD EPYC)."]}